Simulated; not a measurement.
{"formula": "NaBiMoReO8", "space_group": "I-4", "property": "relaxed structure and formation energy", "method": {"name": "r²SCAN+U (U = 2.7 eV on Mo)", "program": "dft", "known_error": "On oxides and halides with a U in our tests, it missed measured formation enthalpies by 0.03 eV per atom and volumes by 1% on average. Its competing phases and elements may have used any of our builds. Put on one zero, their energies agreed within 0.13 meV per atom in nine of ten, but about one magnetic run in fifty ended in another state."}, "notes": ["A learned potential took the relaxation's first steps, and DFT finished it. No distortion of lower symmetry was looked for, except any that an order of spins or orbitals brings, so the crystal may be unstable against one.", "The values with spin–orbit coupling rest on a further run, with no atom moved and the spins started along c. All the others leave it out. In our tests on four compounds of Pb, formation energies lay 0.12 eV per atom below measured enthalpies on average without the coupling, and 0.03 below with it.", "The hull is built from a list of measured and predicted phases of these elements, in the same method. Most of those were relaxed by a learned potential and then loosely by DFT, which in a few left the potential's cell as it was.", "The energies of the metals with a U, and of O₂, F₂ and Cl₂, each have a shift that is fitted to measured formation enthalpies.", "A label such as O1 counts that element's sites, in the structure's order.", "Our list of phases has no other structure of this formula, so none was compared.", "Its gap is called direct or indirect in the zone of the magnetic cell, which is twice as large as the crystal's primitive cell and folds its bands.", "Its two gaps alone don't show whether spin–orbit coupling has inverted the bands.", "With spin–orbit coupling a gap in r²SCAN+U is usually too narrow, unless the bands are inverted, so it needn't be nearer the real one than the gap without.", "r²SCAN+U can choose the wrong magnetic order, or give one to a crystal that really has none."], "caution": "Some of these results are doubtful; see the notes after them.", "values": {"formation_energy_eV_per_atom": -1.866, "energy_above_hull_meV_per_atom": 75, "band_gap_eV": 0.74, "gap_is_direct": false, "least_direct_gap_eV": 0.8, "density_g_per_cm3": 6.63, "volume_Å3_per_atom": 13.4, "magnetic_order": "antiferromagnetic", "kind_of_order_is_decided_in_this_method": true, "net_moment_μB_per_formula_unit": 0.0, "formation_energy_with_spin_orbit_eV_per_atom": -1.819, "band_gap_with_spin_orbit_eV": 0.44, "dimensions_of_bonding": 3, "is_polar": false, "nearest_neighbours_Å": {"Mo–O": 1.78, "Re–O": 1.78, "Bi–O": 2.43, "Na–O": 2.53}, "neighbours": {"Na": "8 O at 2.53 Å [NaO₈ triangular dodecahedron]", "Bi": "8 O (4 at 2.43 and 4 at 2.47 Å) [BiO₈ triangular dodecahedron]", "Mo": "4 O at 1.78 Å [MoO₄ tetrahedron]", "Re": "4 O at 1.78 Å [ReO₄ tetrahedron, angles 105 to 119°]", "O1": "1 Mo at 1.78 Å, 1 Bi at 2.47 Å and 1 Na at 2.53 Å", "O2": "1 Re at 1.78 Å, 1 Bi at 2.43 Å and 1 Na at 2.53 Å"}, "shortest_distances_of_other_pairs_Å": {"Na–Mo": 3.74, "Bi–Re": 3.74, "Na–Bi": 3.91, "Na–Re": 3.91, "Bi–Mo": 3.91, "Mo–Re": 3.91}, "lowest_mixture_of_other_formulas": [{"formula": "NaReO4", "space_group": "I4_1/a", "share_of_atoms": 0.5, "formation_energy_eV_per_atom": -2.082, "structure_is_from": "the Materials Project"}, {"formula": "Bi2MoO6", "space_group": "Pca2_1", "share_of_atoms": 0.375, "formation_energy_eV_per_atom": -1.717, "structure_is_from": "the Materials Project"}, {"formula": "MoO2", "space_group": "P4_2/mnm", "share_of_atoms": 0.125, "formation_energy_eV_per_atom": -2.052, "structure_is_from": "the Materials Project"}], "energy_above_that_mixture_meV_per_atom": 75}, "structure": {"cell": {"a": 5.287, "c": 11.505}, "sites": [["Na", "2a", 0, 0, 0], ["Bi", "2c", 0, 0.5, 0.25], ["Mo", "2b", 0, 0, 0.5], ["Re", "2d", 0, 0.5, 0.75], ["O", "8g", 0.147, 0.2381, 0.4141], ["O", "8g", 0.1568, 0.7447, 0.8283]], "relaxed_in": "r²SCAN+U (U = 2.7 eV on Mo)", "before_relaxation": {"source": "a calculated one from the Open Quantum Materials Database", "space_group": "I-4", "cell": {"a": 5.262, "c": 11.359}, "sites": [["Na", "2a", 0, 0, 0], ["Bi", "2c", 0, 0.5, 0.25], ["Mo", "2b", 0, 0, 0.5], ["Re", "2d", 0, 0.5, 0.75], ["O", "8g", 0.1552, 0.2388, 0.4122], ["O", "8g", 0.1592, 0.7459, 0.8323]]}}, "notes_on_the_results": {"notes": ["Through its 8 O, Na shares edges with 4 Bi, and corners with 4 Mo and 4 Re. Through its 8 O, Bi shares edges with 4 Na, and corners with 4 Mo and 4 Re. Through its 4 O, Mo shares corners with 4 Na and 4 Bi. Through its 4 O, Re shares corners with 4 Na and 4 Bi.", "The formation energy is relative to bcc Na, rhombohedral Bi, Mo's fitted energy, hcp Re and O₂'s fitted energy.", "Occupations of the d shells' natural orbitals, out of 1 for each spin, with U = 2.7 eV on Mo: Mo, 0.40 × 3, 0.39, 0.38 in both spins.", "Where a spin is spread over several atoms, as here, the gap in r²SCAN+U was mostly from a tenth to nearly all of HSE06's in our tests."]}, "run_times": {"relaxation_and_ground_state": ["The learned potential PET-MAD, first guess at the structure, which DFT may not use (12 atoms): 9 s on 4 vCPUs (AMD EPYC).", "r²SCAN+U single point, 5 runs (12 atoms): from 12 s (75 k-points, spin-polarised) to 37 s (256 k-points, spin-polarised) on 4 vCPUs (Intel Xeon), summing to 1.8 min.", "r²SCAN+U single point, 4 runs (24 atoms, spin-polarised): from 16 s (64 k-points, light settings) to 47 s (128 k-points) on 16 vCPUs (Intel Xeon), summing to 1.8 min.", "r²SCAN+U relaxation, 2 runs (spin-polarised): 12 s (12 atoms, 245 k-points, 5 steps) and 78 s (24 atoms, 80 k-points, 4 steps) on 16 vCPUs.", "r²SCAN+U single point with band energies, 4 runs (24 atoms, spin-polarised): from 28 s (40 k-points, bands at 14 k-points) to 3.0 min (128 k-points, bands at 235 k-points) on 16 vCPUs (Intel Xeon), summing to 5.3 min.", "r²SCAN+U+SOC single point with band energies, 2 runs (24 atoms, 40 k-points): 36 s (bands at 14 k-points) and 54 s (with a search for the band edges over many further k-points) on 16 vCPUs (Intel Xeon).", "Together these used 2.8 vCPU-hours."]}}